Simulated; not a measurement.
{"series": "on bare Ta(110): M(CO)₆ dissociates at its bond to CO", "what_changes": "the central atom M", "about": "These values are gathered from the members' own records, and the series may have further members that aren't given here. A pair of members is compared in the methods that have both. The methods disagree on it if two put it in opposite orders, each by more than any stated margin, and it's otherwise too close to tell if one is within that margin. Signs are counted likewise. A percentage is null where the mean size is within the margin. Agreement between methods doesn't show that they're right.", "quantities": [{"quantity": "the adsorption energy, in eV", "methods_and_checks": ["Plane-wave PAW DFT on slabs in the DFT code, with no zero-point terms. A learned potential proposed the structures, r²SCAN+rVV10 converged them, and any other method is a single point on those. This sort of step missed our check against measurements. Against 10 barriers from the gas to the dissociation of H₂, CH₄ and NH₃ on elemental metals, derived from experiments, r²SCAN+rVV10 was off by 0.34 eV on average (55% of their mean size), and too low in 9. Of 24 differences over 0.3 eV between those cases, r²SCAN+rVV10 had the right sign in 24, and was off by 0.26 eV (35%) on average. Most of the references are for a rigid face, where ours relaxes. That of H₂ on Ru is on the way in from the gas, where ours is a later saddle. No precursor was checked. RPBE has no dispersion term, so can put a state that dispersion binds, as it does a large adsorbed molecule, far too high. The methods' agreement is therefore also counted without it."], "members": [{"member": "Mo", "note": "Its own record lists a doubt. Its path starts with one bond already parted, for which no saddle was located.", "r²SCAN+rVV10": -10.38, "rev-vdW-DF2": -8.67, "RPBE": -5.63}, {"member": "W", "r²SCAN+rVV10": -10.3, "rev-vdW-DF2": -8.6, "RPBE": -5.56}], "agreement": {"margin": 0.03, "all methods but RPBE": {"on_each_member's_sign": {"agree": 2, "disagree": 0}, "on_each_pair's_order": {"agree": 1, "disagree": 0}}, "all methods": {"on_each_member's_sign": {"agree": 2, "disagree": 0}, "on_each_pair's_order": {"agree": 1, "disagree": 0}}, "rev-vdW-DF2 against r²SCAN+rVV10": {"on_each_member's_sign": {"agree": 2, "disagree": 0}, "on_each_pair's_order": {"agree": 1, "disagree": 0}, "mean_difference": 1.71, "mean_absolute_difference_as_percent_of_the_mean_size": 16.5, "mean_absolute_difference_in_changes_between_members_as_percent_of_their_mean_size": 12.5}, "RPBE against r²SCAN+rVV10": {"on_each_member's_sign": {"agree": 2, "disagree": 0}, "on_each_pair's_order": {"agree": 1, "disagree": 0}, "mean_difference": 4.75, "mean_absolute_difference_as_percent_of_the_mean_size": 45.9, "mean_absolute_difference_in_changes_between_members_as_percent_of_their_mean_size": 12.5}}}, {"quantity": "the reaction energy, in eV", "methods_and_checks": ["Plane-wave PAW DFT on slabs in the DFT code, with no zero-point terms. A learned potential proposed the structures, r²SCAN+rVV10 converged them, and any other method is a single point on those. This sort of step missed our check against measurements. Against 10 barriers from the gas to the dissociation of H₂, CH₄ and NH₃ on elemental metals, derived from experiments, r²SCAN+rVV10 was off by 0.34 eV on average (55% of their mean size), and too low in 9. Of 24 differences over 0.3 eV between those cases, r²SCAN+rVV10 had the right sign in 24, and was off by 0.26 eV (35%) on average. Most of the references are for a rigid face, where ours relaxes. That of H₂ on Ru is on the way in from the gas, where ours is a later saddle. No precursor was checked. RPBE has no dispersion term, so can put a state that dispersion binds, as it does a large adsorbed molecule, far too high. The methods' agreement is therefore also counted without it."], "members": [{"member": "Mo", "note": "Its own record lists a doubt.", "r²SCAN+rVV10": -9.98, "rev-vdW-DF2": -8.3, "RPBE": -5.38}, {"member": "W", "r²SCAN+rVV10": -9.79, "rev-vdW-DF2": -8.12, "RPBE": -5.14}], "agreement": {"margin": 0.03, "all methods but RPBE": {"on_each_member's_sign": {"agree": 2, "disagree": 0}, "on_each_pair's_order": {"agree": 1, "disagree": 0}}, "all methods": {"on_each_member's_sign": {"agree": 2, "disagree": 0}, "on_each_pair's_order": {"agree": 1, "disagree": 0}}, "rev-vdW-DF2 against r²SCAN+rVV10": {"on_each_member's_sign": {"agree": 2, "disagree": 0}, "on_each_pair's_order": {"agree": 1, "disagree": 0}, "mean_difference": 1.67, "mean_absolute_difference_as_percent_of_the_mean_size": 16.9, "mean_absolute_difference_in_changes_between_members_as_percent_of_their_mean_size": 5.3}, "RPBE against r²SCAN+rVV10": {"on_each_member's_sign": {"agree": 2, "disagree": 0}, "on_each_pair's_order": {"agree": 1, "disagree": 0}, "mean_difference": 4.62, "mean_absolute_difference_as_percent_of_the_mean_size": 46.8, "mean_absolute_difference_in_changes_between_members_as_percent_of_their_mean_size": 26.3}}}]}